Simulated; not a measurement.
{"formula": "K2NiRh2O6", "space_group": "C2/m", "property": "magnetic ground state among collinear orders", "method": {"name": "r²SCAN+U (U = 2.4 eV on Ni)", "program": "dft", "known_error": "On oxides and halides with a U in our tests, it told rightly whether a magnet has a net moment or is an antiferromagnet in 158 of 184, missed measured ordered moments by 0.3 μB on average, and gave an order to 10 of 11 that really have none. Its competing phases and elements may have used any of our builds. Put on one zero, their energies agreed within 0.13 meV per atom in nine of ten, but about one magnetic run in fifty ended in another state."}, "notes": ["The moments are spins alone, and a site's is that within a sphere whose radius is about 0.4 of its atom's shortest bond. That holds only a third to three quarters of a 4d or 5d ion's spin.", "A label such as O1 counts that element's sites, in the structure's order."], "caution": "Some of these results are doubtful; see the notes after them.", "structure": {"cell": {"a": 5.27, "b": 9.236, "c": 6.239, "beta": 105.89}, "sites": [["K", "4g", 0, 0.1642, 0], ["Ni", "2c", 0, 0, 0.5], ["Rh", "4h", 0, 0.335, 0.5], ["O", "4i", 0.29, 0, 0.3301], ["O", "8j", 0.2236, 0.168, 0.6655]], "relaxed_in": "r²SCAN+U (U = 2.4 eV on Ni)", "starting_structure": "a guess, made by putting other elements into another crystal's structure, and relaxing or resizing it with learned potentials"}, "values": {"magnetic_order": "ferrimagnetic", "kind_of_order_is_decided_in_this_method": true, "net_moment_μB_per_formula_unit": 0.0, "site_moments_μB": {"Ni": 1.54, "Rh": -0.47, "O1": -0.06, "O2": [-0.05, -0.08]}, "list_of_orders": [{"order": "spins opposed in none of the Rh–Rh pairs at 3.05 Å, none of the Ni–Rh pairs at 3.05 Å, none of the Rh–Rh pairs at 3.07 Å and all of the Ni–Ni pairs at 6.26 Å", "energy_meV_per_magnetic_atom": -0.3}, {"order": "parallel spins", "energy_meV_per_magnetic_atom": 0}, {"order": "the ground state's order (spins opposed in none of the Rh–Rh pairs at 3.05 Å, all of the Ni–Rh pairs at 3.05 Å, none of the Rh–Rh pairs at 3.07 Å and none of the Ni–Ni pairs at 6.26 Å)", "energy_meV_per_magnetic_atom": 23}, {"order": "spins opposed in all of the Rh–Rh pairs at 3.05 Å, half of the Ni–Rh pairs at 3.05 Å, half of the Rh–Rh pairs at 3.07 Å and all of the Ni–Ni pairs at 6.26 Å", "energy_meV_per_magnetic_atom": 46}]}, "ground_state": {"method": "r²SCAN+U", "program": "dft", "energy_above_hull_meV_per_atom": 14}, "notes_on_the_results": {"notes": ["By their coarse meshes of k-points, the list's energies can be several meV off.", "Spins are opposed in all of the Ni–Rh pairs at 3.04 Å and in none of the Rh–Rh pairs at 3.05 Å.", "This is the lowest state found from 16 collinear starts. The list's distances and energies, per Ni or Rh atom, are from rougher runs with fewer k-points, on the structure relaxed from parallel spins. With the two compared states relaxed and with the full k-points, this state lies 13.0 meV per Ni or Rh atom below parallel spins. The order that is lowest in the list has no final run to set against this one, so the pattern of the opposed spins is in doubt. The list leaves out further states, from +24 up.", "This order would keep the crystal's symmetry, but gains by a distortion that changes it, to which another order led.", "A distortion to a lower symmetry strains the crystal by up to 1.1% and shifts atoms by up to 0.06 Å, which is averaged out in the structure that is given. Before that averaging, Ni has 6 O (2 at 2.00, 2 at 2.08 and 2 at 2.10 Å); Rh has 6 O (2 at 1.97, 2 at 2.04 and 2 at 2.05 Å).", "The electrons with a U may settle in several states, and this is the lowest that a search found in this cell.", "The crystal has moments on Rh, which has no U, and in our tests on such compounds so narrow a gap in r²SCAN+U was typically a seventh of HSE06's.", "The ground state leaves out spin–orbit coupling, which is strong on Rh, and can change or remove the moments, and with them the order and any gap."]}}